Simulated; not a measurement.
{"formula": "K2Ni(CO3)2", "space_group": "R-3m", "property": "magnetic ground state among collinear orders", "method": {"name": "r²SCAN+U (U = 2.4 eV on Ni)", "program": "dft", "known_error": "On oxides and halides with a U in our tests, it told rightly whether a magnet has a net moment or is an antiferromagnet in 158 of 184, missed measured ordered moments by 0.3 μB on average, and gave an order to 10 of 11 that really have none. Its competing phases and elements may have used any of our builds. Put on one zero, their energies agreed within 0.13 meV per atom in nine of ten, but about one magnetic run in fifty ended in another state."}, "notes": ["The moments are spins alone, and a site's is that within a sphere whose radius is about 0.4 of its atom's shortest bond.", "In our tests on oxides of divalent Mn or Ni, the gap in r²SCAN with a U was mostly too narrow, by up to 1.8 eV.", "The nearest spins form triangles, whose three spins can't all be opposed. So a non-collinear order, which this search leaves out, may be lower."], "caution": "Some of these results are doubtful; see the notes after them.", "structure": {"cell": {"a": 5.134, "c": 17.15}, "sites": [["K", "6c", 0, 0, 0.21], ["Ni", "3a", 0, 0, 0], ["C", "6c", 0, 0, 0.4034], ["O", "18h", 0.1449, 0.8551, 0.5942]], "relaxed_in": "r²SCAN+U (U = 2.4 eV on Ni)", "starting_structure": "a calculated one from the Alexandria database"}, "values": {"magnetic_order": "antiferromagnetic", "kind_of_order_is_decided_in_this_method": true, "net_moment_μB_per_formula_unit": 0.0, "site_moments_μB": {"Ni": [1.76, -1.76]}, "list_of_orders": [{"order": "the ground state's order (spins opposed in 2/3 of the Ni–Ni pairs at 5.13 Å and 2/3 at 6.44 Å)", "energy_meV_per_magnetic_atom": -9.8}, {"order": "spins opposed in 2/3 of the Ni–Ni pairs at 5.13 Å and 1/3 at 6.44 Å", "energy_meV_per_magnetic_atom": -9.7}, {"order": "spins opposed in none of the Ni–Ni pairs at 5.13 Å and all at 6.44 Å", "energy_meV_per_magnetic_atom": 0.0}, {"order": "parallel spins", "energy_meV_per_magnetic_atom": 0}]}, "ground_state": {"method": "r²SCAN+U", "program": "dft", "energy_above_hull_meV_per_atom": 24}, "notes_on_the_results": {"notes": ["By their coarse meshes of k-points, the list's energies can be several meV off.", "Spins are opposed in 2/3 of the Ni–Ni pairs at 5.13 Å and in 2/3 at 6.44 Å. The spins form alternating (012) layers, 3.9 Å apart.", "This is the lowest state found from five collinear starts. The list's distances and energies, per Ni, are from rougher runs with fewer k-points, on the structure relaxed from parallel spins. With the full k-points, and relaxed only where that promised a gain, this state lies 9.8 meV per Ni below parallel spins. Relaxing this order promised next to no gain, so its structure is the one to which the parallel start relaxed. The list leaves out the state without moments, which lies at +2576."]}}